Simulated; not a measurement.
{"formula": "Fe2Ga3", "space_group": "P-3m1", "property": "surface energy and work function", "of": {"face": "(1 0 -1 0)", "terminations": ["FeGa, with FeGa at 1.20 Å beneath it as cut", "Ga, with FeGa at 1.20 Å beneath it as cut"]}, "method": {"name": "r²SCAN on a slab", "program": "dft", "known_error": "In our r²SCAN tests on four faces of Fe and Ni, work functions were 0.25 to 1.0 eV too low, and Fe's mean surface energy matched measurement; other magnets' are untested."}, "notes": ["The slab was started in the crystal's magnetic order, and no other was tried at the face.", "The surface stress is rough: in our test on one face of a metal, it went from 0.8 to 1.9 N/m with the mesh and the thickness.", "The moments are sizes, for each element's outermost atoms, however deep those lie. Each is within a sphere whose radius is about 0.4 of its atom's shortest bond, so a change in that bond at the face changes the value by that alone.", "The cut breaks 24.4 Fe–Ga (2.45 to 2.77 Å), 19.5 Ga–Ga (2.65 to 3.06 Å) and 4.9 Fe–Fe (2.61 Å) bonds per nm², for the two new faces together.", "The slab's two sides differ, so its energy and stress are their means, and any pair of numbers is in the order of the terminations.", "The slab is bare and stoichiometric. A learned potential (PET-OMat) chose its cut and starting positions, from which r²SCAN relaxed it, with its middle held. A reconstruction may have been missed, and no other thickness was tried.", "The remaining notes are on the crystal's structure and ground state.", "r²SCAN puts the magnetic metals Cr, Fe and Co too low in energy beside many of their compounds, so one that has been made can seem unstable, most of all where that element is among its competing phases.", "r²SCAN can give a metal moments that are too large, or that the real one lacks, and can choose the wrong order."], "caution": "The crystal's structure or ground state is in some doubt; see the notes after the results.", "values": {"mean_surface_energy_J_per_m2": 1.45, "work_function_eV": [4.14, 4.46], "mean_tensile_surface_stress_averaged_over_directions_N_per_m": 0.9, "outer_atoms_move_out_from_slab_middle_A": [{"Fe": -0.15, "Ga": -0.09}, {"Ga": 0.01}], "moment_within_spheres_of_topmost_atoms_μB": [{"Fe": 2.85}, {"Fe": 2.17}], "their_moment_within_spheres_in_the_crystal_μB": [{"Fe": 2.44}, {"Fe": 2.44}]}, "structure": {"cell": {"a": 4.147, "c": 4.938}, "sites": [["Fe", "2d", "1/3", "2/3", 0.1043], ["Ga", "1a", 0, 0, 0], ["Ga", "2d", "1/3", "2/3", 0.6142]], "relaxed_in": "r²SCAN", "starting_structure": "a calculated one from the Alexandria database", "slab": {"atoms": 30, "thickness_A": 10.8, "surface_cell": {"a": 4.15, "b": 9.88, "gamma": 90.0}}}, "ground_state": {"method": "r²SCAN", "program": "dft", "energy_above_hull_meV_per_atom": 9, "magnetic_order": "antiferromagnetic", "kind_of_order_is_decided_in_this_method": false}, "notes_on_the_results": {"notes": ["Another cut of this face gives 1.43 J/m².", "The remaining notes are on the crystal's structure and ground state.", "The magnetic order is undecided, since the lowest states are too close to rank with confidence."]}, "run_times": {"this_property": ["The learned potential PET-OMat, first guess at the structure, which DFT may not use (10 atoms): 6 s on 4 vCPUs (AMD EPYC).", "The learned potential PET-OMat, screening and relaxations of candidate slabs, 3 runs (at most 96 atoms): from 70 s (1 face) to 6.3 min (12 faces) on 16 vCPUs (AMD EPYC), summing to 8.9 min.", "r²SCAN relaxation in a fixed cell, 4 runs (spin-polarised, cell with vacuum): from 6 s (30 atoms, 36 k-points, 5 steps) to 14 s (40 atoms, 54 k-points, 7 steps) on one H100 GPU, summing to 33 s.", "r²SCAN single point, 3 runs (spin-polarised, cell with vacuum): from 1.8 min (50 atoms, 48 k-points) to 4.0 min (40 atoms, 112 k-points) on 16 vCPUs, summing to 8.2 min.", "r²SCAN single point, 2 runs (10 atoms, spin-polarised): 1.7 min (1,536 k-points) and 2.0 min (1,596 k-points) on 4 vCPUs (Intel Xeon 6975P-C).", "r²SCAN single point, 2 runs (spin-polarised): 5 s (20 atoms, 784 k-points) and 7 s (30 atoms, 84 k-points, cell with vacuum) on one H100 GPU.", "Together these used 4.8 vCPU-hours and 45 s of an H100.", "These runs were for 4 cuts of its faces together."]}}